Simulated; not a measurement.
{"formula": "Pd8CuSi2", "space_group": "C2/m", "property": "plasma frequency and Fermi velocity", "method": {"name": "r²SCAN", "program": "The DFT code and BoltzTraP2 26.3.1", "known_error": "In our tests on 28 metals, its plasma frequencies missed the measured ones by 13% in the median and were mostly too high, most of all in the magnets Fe and FeSn, at 1.7 and 2.6 times the measured."}, "notes": ["BoltzTraP2 interpolated the bands from 2731 irreducible k-points. The sums over the Fermi surface are at 300 K, without spin–orbit coupling. The plasma frequency is Drude's, unscreened. All electrons are taken to have one mean free path λ, which isn't calculated. Correlations that make electrons heavier are left out."], "structure": {"cell": {"a": 14.434, "b": 3.944, "c": 5.941, "beta": 110.08}, "sites": [["Pd", "4i", 0.0951, 0, 0.4707], ["Pd", "4i", 0.1748, 0, 0.9623], ["Pd", "4i", 0.3035, 0, 0.6914], ["Pd", "4i", 0.4683, 0, 0.2361], ["Cu", "2a", 0, 0, 0], ["Si", "4i", 0.3182, 0, 0.3072]], "relaxed_in": "r²SCAN", "starting_structure": "a calculated one from the Alexandria database"}, "values": {"plasma_frequency_eV": 4.52, "rms_fermi_velocity_1e5_m_per_s": 5.68, "resistivity_times_mean_free_path_1e-16_ohm_m2": 14.5, "lowest_plasma_frequency_eV": 4.24, "highest_plasma_frequency_eV": 4.81, "resistivity_times_mean_free_path_along_best_axis_1e-16_ohm_m2": 13.1, "resistivity_times_mean_free_path_along_worst_axis_1e-16_ohm_m2": 15.9}, "ground_state": {"method": "r²SCAN", "program": "dft", "energy_above_hull_meV_per_atom": 43, "magnetic_order": "none"}, "notes_on_the_results": {"notes": ["The plasma frequency is 4.81 eV at 18° from [101], 4.48 along b and 4.24 at 22° from c, with a root mean square of 4.52. On their own k-mesh, these sums have 0.35 states per eV and atom at the Fermi level.", "The resistivity times λ is 13.1 × 10⁻¹⁶ Ω m² at 22° from [101], 14.9 along b and 15.9 at 25° from [10−1], with a harmonic mean of 14.5."]}, "run_times": {"this_property": ["r²SCAN single point with band energies, 10 runs (11 atoms, 336 k-points): from 13 s (bands at 320 k-points) to 25 s (bands at 910 k-points) on 16 vCPUs (AMD EPYC), summing to 3.3 min.", "BoltzTraP2, band interpolation and Boltzmann transport, 4 runs (11 atoms, 6 bands): from 5 s (137 irreducible k-points) to 46 s (2,731 irreducible k-points) on 4 vCPUs (AMD EPYC), summing to 67 s.", "Together these used 58 vCPU-minutes."]}}